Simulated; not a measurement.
{"formula": "ScMoO4F", "space_group": "C2/m", "property": "lattice thermal conductivity", "of": {"temperature_K": 600}, "method": {"name": "the phonons' Boltzmann equation by relaxation times, with three-phonon and isotope scattering, and wave-like tunnelling between branches, on forces from r²SCAN", "program": "The DFT code and phono3py 4.13, with our own scripts for the force constants", "known_error": "In our tests near 300 K, some in PBEsol, crystals that were too anharmonic for this method or had imaginary modes came out at 0.3 to 4 times the measured value."}, "notes": ["The crystal is taken as perfectly ordered, and any mixing of its elements on one kind of site, as in a solid solution, would usually lower the conductivity, and greatly if their masses differ widely.", "An element's sites are numbered in the order in which the structure lists them.", "Wavevectors q are in the reciprocal axes of the conventional cell.", "The remaining notes are on the crystal's structure and ground state.", "In a wide-gap oxide of Ti, V, Nb, Ta, Mo or W, the gap in r²SCAN is typically 0 to 15% below the measured edge of absorption, by our tests."], "caution": "Some of these results are doubtful; see the notes after them.", "values": {"conductivity_W_per_m_K": null}, "structure": {"cell": {"a": 9.131, "b": 7.046, "c": 8.259, "beta": 118.76}, "sites": [["Sc", "4i", 0.178, 0, 0.1868], ["Mo", "4i", 0.3645, 0, 0.7054], ["O", "4i", 0.2321, 0, 0.464], ["O", "4i", 0.4257, 0, 0.2482], ["O", "8j", 0.1734, 0.296, 0.1975], ["F", "4i", 0.0756, 0, 0.9075]], "relaxed_in": "r²SCAN", "starting_structure": "a calculated one from the Open Quantum Materials Database"}, "ground_state": {"method": "r²SCAN", "program": "dft", "energy_above_hull_meV_per_atom": 19, "magnetic_order": "none"}, "notes_on_the_results": {"notes": ["The conductivity isn't settled, since the fitted force constants give imaginary phonons, among them a long sound wave of 11i cm⁻¹ at q = (0, 0, 1/7) (in the Brillouin zone of C2/m), moving the atoms mostly along b, with 39% of its kinetic energy on Mo, 39% on O (19% on O3 and 12% on O2) and 17% on Sc, so the crystal may be unstable at 0 K in this method, though the error from the fit or the k-points can be as large in a soft mode.", "With the imaginary modes simply left out, phono3py gives 1.9 W/(m K) at 600 K, as a mean over directions, with principal values from 1.1 to 2.7. That is by relaxation times and tunnelling, and without four-phonon scattering. It may be far off, and counts as no value. In our test in DFT, five real crystals with modes of up to 110i cm⁻¹ came out at 0.3 to 1.9 times their measured conductivities.", "In its harmonic spectrum, by frozen waves, a mode at Γ or on the zone's boundary is too soft, beside the calculation's noise, to be sure of its frequency or that it's real.", "The remaining notes are on the crystal's structure and ground state.", "The crystal's relaxation moved far from the starting structure."]}, "run_times": {"this_property": ["Drawing of randomly displaced supercells: 2 s on 4 vCPUs (AMD EPYC).", "r²SCAN single point, 84 runs: from 6 s (56 atoms, 6 k-points) to 53 s (70 atoms, 9 k-points) on 16 vCPUs, summing to 20 min.", "r²SCAN single point, 20 runs: from 14 s (42 atoms, 4 k-points) to 40 s (42 atoms, 9 k-points) on 4 vCPUs (Intel Xeon), summing to 9.4 min.", "r²SCAN DFPT permittivity and Born charges with their ground state (14 atoms, 45 k-points, further k-points of its own for the field's response): 24 s on 16 vCPUs (Intel Xeon).", "phono3py, harmonic phonons, after a fit of force constants to given forces (14 atoms, 490 q-points): 96 s on 16 vCPUs (Intel Xeon).", "phono3py, phonon Boltzmann transport by relaxation times with three-phonon scattering, after a fit of force constants to given forces (14 atoms, 490 q-points): 3.2 min on 16 vCPUs (Intel Xeon).", "Together these used 7.4 vCPU-hours."]}}